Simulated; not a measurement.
{"formula": "Ga2Se3", "space_group": "Imm2", "property": "Raman spectrum", "method": {"name": "harmonic modes at Γ, from force constants by displacements in r²SCAN+rVV10, and Born charges and Raman tensors by perturbation theory in r²SCAN, with Placzek's formula for a powder's areas at 532 nm and 300 K, off resonance", "program": "The DFT code, with our own scripts for the modes, their symmetries and their areas", "known_error": "In our tests on 40 insulators, half of 110 measured Raman lines were met within 1.4%, and nine in ten within 7%; the line of largest area was the one that is measured strongest in 8 of 10 crystals (whose spectra we took from memory), and no efficiency was set against a measured one."}, "notes": ["Strongest means of largest area. Widths aren't calculated, and a narrow line may stand taller.", "Only a few kinds of bond are examined in naming a mode's motion, so it may also stretch others."], "caution": "Some of these results are doubtful; see the notes after them.", "values": {"lines_allowed_by_symmetry": 12, "strongest_line_cm-1": 143, "strongest_line_percent_of_area": 63, "strongest_line_efficiency_1e-9_per_cm_per_sr": 5100, "total_efficiency_1e-9_per_cm_per_sr": 8100, "lines": [{"frequency_cm-1": 52, "symmetry": "B1", "area_percent_of_strongest": 15, "kinetic_energy_and_motion": "Se 89%"}, {"frequency_cm-1": 82, "symmetry": "A2", "area_percent_of_strongest": 3, "kinetic_energy_and_motion": "Ga 61%, Se 39%"}, {"frequency_cm-1": 111, "symmetry": "B2", "area_percent_of_strongest": 20, "kinetic_energy_and_motion": "Se 65%, Ga 35%"}, {"frequency_cm-1": 124, "symmetry": "A1", "area_percent_of_strongest": 5, "kinetic_energy_and_motion": "Ga 50%, Se 50%"}, {"frequency_cm-1": 143, "symmetry": "A1", "area_percent_of_strongest": 100, "kinetic_energy_and_motion": "Se 94%"}, {"frequency_cm-1": 206, "symmetry": "B2", "area_percent_of_strongest": "<1", "kinetic_energy_and_motion": "Se 96%"}, {"frequency_cm-1": 207, "symmetry": "B1", "area_percent_of_strongest": "<1", "kinetic_energy_and_motion": "Ga 52%, Se 48%; stretches Ga–Se"}, {"frequency_cm-1": 208, "symmetry": "A2", "area_percent_of_strongest": "<1", "kinetic_energy_and_motion": "Se 61%, Ga 39%; stretches Ga–Se"}, {"frequency_cm-1": 236, "symmetry": "B2", "area_percent_of_strongest": "<1", "kinetic_energy_and_motion": "Ga 70%, Se 30%; stretches Ga–Se"}, {"frequency_cm-1": 240, "symmetry": "A1", "area_percent_of_strongest": "<1", "kinetic_energy_and_motion": "Se 57%, Ga 43%; stretches Ga–Se"}, {"frequency_cm-1": 278, "symmetry": "B2", "area_percent_of_strongest": 3, "kinetic_energy_and_motion": "Ga 54%, Se 46%; stretches Ga–Se"}, {"frequency_cm-1": 283, "symmetry": "A1", "area_percent_of_strongest": 9, "kinetic_energy_and_motion": "Ga 64%, Se 36%; stretches Ga–Se"}], "optical_modes_by_where_symmetry_allows_them": {"Raman": "2A2", "Raman and infrared": "4A1 + 2B1 + 4B2"}, "mean_electronic_permittivity": 6.97}, "measured": ["Measured on Ga2Se3 (phase not stated): electronic permittivity 8.9."], "structure": {"cell": {"a": 3.834, "b": 11.57, "c": 5.556}, "sites": [["Ga", "4d", 0, 0.1599, 0], ["Se", "2a", 0, 0, 0.2563], ["Se", "4d", 0, 0.3412, 0.2237]], "relaxed_in": "r²SCAN+rVV10", "starting_structure": "a calculated one from the Materials Project"}, "ground_state": {"method": "r²SCAN+rVV10", "program": "dft", "energy_above_hull_meV_per_atom": 7, "magnetic_order": "none"}, "notes_on_the_results": {"notes": ["In the vibration at 143 cm⁻¹, with the largest move of an atom taken as 0.1 Å, the first-order changes of length include +0.03 to +0.06 Å for Ga–Se (2.33 to 2.46 Å long, and changing most at 2.44).", "For the three strongest lines, the sites with at least 15% of the kinetic energy are: Se2 (63%) and Se1 (31%) in the A1 line at 143 cm⁻¹; Se2 (50%), Ga (35%) and Se1 (16%) in the B2 line at 111 cm⁻¹; Se1 (79%) in the B1 line at 52 cm⁻¹. An element's sites are numbered in the structure's order.", "With a least direct gap of only 1.20 eV in r²SCAN+rVV10, the Raman strengths are rough, and in our test a gap of 1.2 eV gave ZnO the wrong strongest line. They grow fast as a gap narrows, so any error in the gap shows in them, and a laser of 2.33 eV that is near the real gap, or above it, gives other strengths, by resonance.", "Polar modes are given at their transverse frequencies, with only the Raman area that is scattered within about 15 cm⁻¹ of those. Their longitudinal and oblique waves scatter at other frequencies, up to 306 cm⁻¹, and are left out of the lines, the total and the shares.", "A separate calculation of its harmonic spectrum, by frozen waves, found no imaginary mode at its own wavevectors.", "The remaining notes are on the crystal's structure and ground state.", "The crystal lies 7 meV per atom above another structure of this formula, a measured one (COD 2020137) in space group Cc.", "At its size, the gap in r²SCAN+rVV10 is typically 20 to 40% too narrow, by our tests, and can be under half the real one."]}, "run_times": {"this_property": ["r²SCAN+rVV10 finite-difference Γ-point phonons with their ground state (5 atoms, 200 k-points): 37 s on 16 vCPUs (AMD EPYC).", "r²SCAN DFPT permittivity and Born charges with their ground state (5 atoms, 200 k-points, 1,372-point k-mesh for the density and further k-points of its own for the field's response): 61 s on 16 vCPUs (AMD EPYC).", "r²SCAN DFPT Raman tensors and χ⁽²⁾ with their ground state (5 atoms, 72 k-points, 1,125-point k-mesh for the density and further k-points of its own for the field's response): 6.4 min on 16 vCPUs (Intel Xeon).", "Together these used 2.2 vCPU-hours."]}}